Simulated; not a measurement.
{"formula": "PtCuAu", "space_group": "I4mm", "property": "optical response and colour of a metal", "method": {"name": "r²SCAN", "program": "dft", "known_error": "In our tests on 21 metals, its reflectance near 633 nm missed the measured one by 4 percentage points in the median, but by 19 to 28 in copper, TiN and AuAl₂, and in an earlier test by 38 in VN."}, "notes": ["The spectrum is that of independent particles, without local fields or spin–orbit coupling. The free electrons' damping isn't calculated, but taken as 0.1 eV. The transitions between bands are smeared by 0.1 eV, and their lifetimes, which would smooth peaks and dips, are left out.", "A reflectance is a flat surface's at normal incidence, and the colour is that of its mirror reflection in daylight. They and ε are means over polarisations. The film is free-standing and has that mean ε, and the sunlight is AM1.5G. The sphere is far smaller than the wavelength, and a value for a range is a mean over photon energy.", "r²SCAN puts the filled d bands of Cu and Au too high, so any transitions from them begin too low, in a true metal by some tenths of an eV.", "The lowest plasmon is taken as the first energy at which ε₁ rises through zero with an ε₂ under 2, or under 5 if that zero is sharp."], "structure": {"cell": {"a": 2.823, "c": 11.092}, "sites": [["Pt", "2a", 0, 0, 0], ["Cu", "2a", 0, 0, 0.3489], ["Au", "2a", 0, 0, 0.6872]], "relaxed_in": "r²SCAN", "starting_structure": "a calculated one from the Alexandria database"}, "values": {"unscreened_plasma_energy_of_free_electrons_eV": 7.07, "least_unscreened_plasma_energy_over_polarisations_eV": 6.72, "polarisation_of_plasmon_and_onset": "none, as they are those of the mean ε", "lowest_plasmon_eV": null, "interband_onset_eV": null, "reflectance_percent": {"450 nm": 54, "550 nm": 64, "633 nm": 66, "650 nm": 66}, "permittivity_at_633_nm": {"ε1": -11, "ε2": 19}, "interband_ε2": {"0.5 eV": 24, "0.75 eV": 21, "1 eV": 25, "1.25 eV": 23, "1.5 eV": 23, "2 eV": 18, "3 eV": 11, "5 eV": 5.9}, "plasmonic_quality_−ε1/ε2_at_633_nm": 0.57, "colour_CIELAB": {"L*": 84, "a*": 0, "b*": 8, "C*": 8}, "sunlight_absorbed_by_an_opaque_piece_percent": 32, "daylight_through_a_10_nm_film_percent": 26, "width_of_hyperbolic_range_eV": 0.0, "absorption_of_a_small_sphere_in_water_um2_per_um3": {"400 to 700 nm": 19, "700 to 1350 nm": 4.6}, "mean_interband_ε2_from_800_to_2500_nm": 23}, "ground_state": {"method": "r²SCAN", "program": "dft", "energy_above_hull_meV_per_atom": 42, "magnetic_order": "none"}, "notes_on_the_results": {"notes": ["The free electrons' plasma energy is 7.07 eV (7.2 across c and 6.7 along c). The mean ε₁ first rises through zero at 5.92 eV, but with an ε₂ of 4.7 that is too damped to count as a plasmon. With such a loss a zero counts only if its width is under a fifth of its energy, and this one's width is 5.36 eV. The mean ε has no plasmon up to 24 eV.", "The mean ε₂ of the transitions between bands is already over 1 at 0.3 eV, the lowest energy that is looked at, so no onset is given.", "The absorption of a small sphere of it in water has no strong, clear peak between 0.5 and 5 eV, but rises to 76 μm² per μm³ by 5 eV. The sphere's plasmon needs ε₁ near −3.5 and a small ε₂.", "From 7.39 eV to 8 eV, the highest that is looked at, ε₁ is negative for one polarisation and positive for another, and that is the widest of several such stretches. But to count as hyperbolic it has to be larger in size than ε₂ in both, and no such range is 0.05 eV wide. Within that stretch it comes nearest at 7.80 eV, where ε is −0.12 + 4.1i across c and 0.46 + 3.9i along c."]}, "run_times": {"this_property": ["r²SCAN single point with independent-particle optics (3 atoms, 1,600 k-points, 50 bands, k·p interpolation between the k-points): 49 s on 4 vCPUs (AMD EPYC)."]}}